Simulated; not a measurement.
{"formula": "Ta4AlC3", "space_group": "P6_3/mmc", "property": "the elastic constants, and the bulk, shear and Young's moduli", "method": {"name": "small strains, starting from the crystal as relaxed in optB86b-vdW", "program": "VASP 6.6.1", "run_in": "optB86b-vdW", "as_run": ["VASP strained the relaxed crystal, in optB86b-vdW."], "in_general": "The cell is strained slightly along each independent direction, its atoms are relaxed, and the elastic constants are read from the stresses, in the ground state's own method and magnetic order. The moduli are Hill's means for a dense polycrystal at 0 K. They say how a perfect crystal gives at first, and nothing of when it yields or breaks. Our DFT code, VASP or ABINIT gives the forces and stresses, and our own scripts fit the constants to them. Outside our DFT code they also relax the atoms, and they correct VASP's stress for its cutoff.", "caveats": ["Two forms have this group. This is β, with some Ta in trigonal prisms of C, and α is calculated apart."]}, "notes": ["VASP strained the relaxed crystal, in optB86b-vdW."], "structure": {"cell": {"a": 3.089, "c": 24.627}, "sites": [["Ta", "4f", "1/3", "2/3", 0.0547], ["Ta", "4f", "1/3", "2/3", 0.6594], ["Al", "2c", "1/3", "2/3", 0.25], ["C", "2a", 0, 0, 0], ["C", "4e", 0, 0, 0.1103]], "relaxed_in": "optB86b-vdW", "starting_structure": "a calculated one from the Materials Project"}, "values": {"bulk_modulus_in_GPa": 245, "shear_modulus_in_GPa": 152, "Young's_modulus_in_GPa": 377}, "notes_on_the_results": {"notes": ["Elastic constants in GPa (atoms relaxed under strains of about 2%, x along a and y in the plane of a and b): C₁₁ = 464, C₁₂ = 137, C₁₃ = 146, C₃₃ = 423, C₄₄ = 145.", "A polycrystal, by Hill's mean: bulk modulus 245 GPa, shear modulus 152 GPa, Young's modulus 377 GPa, Poisson's ratio 0.24."]}, "run_times": {"this_calculation": ["The learned potential PET-OMat, finite-difference Hessian to precondition DFT's relaxation, 4 runs (16 atoms): 11 to 12 s each on 4 vCPUs (AMD EPYC), summing to 47 s.", "VASP, optB86b-vdW relaxation in a fixed cell for the elastic constants, 4 runs (16 atoms, 1,083 k-points): from 8.1 min (3 steps) to 37 min (4 steps) on 32 vCPUs (AMD EPYC), summing to 85 min.", "Together these used 45 vCPU-hours."]}}